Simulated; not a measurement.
{"formula": "Ag3SI", "space_group": "R3", "property": "effective masses", "method": {"name": "r²SCAN without spin–orbit coupling or phonons, as the bare bands' conductivity masses, averaged over each edge's carriers at 300 K", "program": "The DFT code and BoltzTraP2 26.3.1", "known_error": "In our tests against HSE06 with spin–orbit coupling, r²SCAN's mean masses were 8% off for the electrons of 12 semiconductors and 13% off for the holes of nine, which were mostly too light."}, "notes": ["A carrier's mass is the harmonic mean over directions.", "The distance to the next band is the least at one k-point, among the states within 0.1 eV of the edge.", "Spin–orbit coupling on its heavy atoms can change the masses markedly.", "Coordinates of k are in the reciprocal axes of the conventional cell.", "The remaining notes are on the crystal's structure and ground state.", "A real form can lie above another if it is made at high pressure or temperature. DFT can also misrank two forms, as r²SCAN puts rutile above anatase, and hcp Co above bcc.", "r²SCAN puts Cu's and Ag's filled d levels too high, so such a compound's gap is typically 0.6 to 1.1 eV too narrow, and can close.", "With spin–orbit coupling a gap in r²SCAN is usually too narrow, so it needn't be nearer the real one than the gap without."], "caution": "The crystal's structure or ground state is in some doubt; see the notes after the results.", "structure": {"cell": {"a": 6.919, "c": 8.551}, "sites": [["Ag", "9b", 0.0536, 0.4614, 0], ["S", "3a", 0, 0, 0.5562], ["I", "3a", 0, 0, 0.0146]], "relaxed_in": "r²SCAN", "starting_structure": "a measured one from the Crystallography Open Database"}, "values": {"electron_mass_mₑ": 0.2, "electron_masses_by_direction_mₑ": {"in the ab plane": 0.2, "along c": 0.21}, "electron_density_of_states_mass_mₑ": 0.2, "effective_density_of_conduction_states_at_300_K_per_cm3": 2.2e+18, "conduction_bottom_at": "Γ", "distance_to_the_next_conduction_band_eV": 1.66, "hole_mass_mₑ": 1.4, "hole_masses_by_direction_mₑ": {"in the ab plane": 1.3, "along c": 1.6}, "hole_density_of_states_mass_mₑ": 6.1, "effective_density_of_valence_states_at_300_K_per_cm3": 3.8e+20, "valence_top_at": "near k = (0.47, 0.3, 0)", "distance_to_the_next_valence_band_eV": 0.3}, "ground_state": {"method": "r²SCAN", "program": "dft", "energy_above_hull_meV_per_atom": 31, "magnetic_order": "none"}, "notes_on_the_results": {"notes": ["The remaining notes are on the crystal's structure and ground state.", "Another structure of this formula, one from the Materials Project in space group P2_1, lies 10 meV per atom below the crystal."]}, "run_times": {"this_property": ["r²SCAN single point with band energies, 6 runs (5 atoms, 81 k-points): from 6 s (bands at 1 k-point) to 25 s (bands at 320 k-points) on 4 vCPUs (AMD EPYC), summing to 1.9 min.", "BoltzTraP2, band interpolation and Boltzmann transport (5 atoms, 3 bands, 595 irreducible k-points): 8 s on 4 vCPUs (AMD EPYC).", "Together these used 8.0 vCPU-minutes."]}}